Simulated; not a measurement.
{"material": "Hf0.5Zr0.5O2 with Sr on 6.25% of the cation sites and compensating vacancies on 3.12% of the O sites, stress-free", "wanted": "its permittivity, stiffness and piezoelectric constants", "series": ["Hf0.5Zr0.5O2 with n Sr on cation sites and n anion vacancies, in a cell of 32 formula units, stress-free: the number n changes", "Fluorite oxides with 2 Sr on cation sites and 2 anion vacancies, in a cell of 32 formula units, stress-free: the host changes", "Hf0.5Zr0.5O2 with 2 X on cation sites and 2 anion vacancies, in a cell of 32 formula units, stress-free: the element X changes"], "method": "Plane-wave PAW DFT in our DFT code, at 0 K, in a neutral periodic cell of 32 formula units, Hf15Zr15Sr2O62, with a smooth cutoff centred at 570 eV (510 in HSE06). Structures were searched with the learned potential PET-MAD, and relaxed on the forces of r²SCAN+rVV10. The cations are in one fixed quasi-random arrangement. Vacancies and guest anions are on the lowest sites that a search of each stress-free phase found. The search for the tetragonal phase leans against forms in which Hf and Zr lose their eighth bond, so such a form can lie lower. The cell's edges are relaxed and its angles held, but for the monoclinic one. Values in r²SCAN, PBEsol, LDA and HSE06 are each relaxed again in that functional, on its own lattice. Gaps are between the last filled and the first empty level on four k-points that include Γ, after a search for lower electronic states. Optical permittivities and Born charges are by perturbation theory, on k-points that our DFT code refines. The ions' harmonic response, the stiffness and the Berry phases are by finite differences on the k-point (¼, ¼, ¼), and in HSE06 on those four points.", "definitions": "Permittivities are relative and at fixed strain, stiffnesses are at fixed field, and piezoelectric constants are the proper ones. All are those of one domain, with no part from moving walls, hopping defects or a change of phase. Axes 1, 2 and 3 are x, y and z, which lie along or near each cell's a, b and c. In the polar phase a is the long axis, and c points along the polarisation as counted from the fluorite structure. The tetragonal phase has a cell like the fluorite's, and its fourfold axis is that of its largest shift, which is usually a. d33f is along c, with the plane across it clamped. A mean is a third of the trace. The effective polar frequency is that at which one vibration with all the Born charges' strength would give the ions' part of the permittivity. The shifts are means along axis 3, for a field or a strain along it, and linearity is tested only there. Coordinations are Hoppe's effective ones.", "known_errors": ["Mean errors of r²SCAN+rVV10 against measurements at room temperature, with marks that were set beforehand: monoclinic and polar fluorites' static permittivity, 17% on 4 values (mark 25%); bulk yttria-stabilised zirconia's static permittivity, 21% on 4 values (mark 20%) and 44% on 1 change with doping, which misses; doped tetragonal and cubic films' static permittivity, 41% on 6 values (mark 25%), which misses; yttria-stabilised zirconia's optical permittivity, 9% on 1 value (mark 10%).", "For HfO2 and its alloys alone, the sizes were off by these amounts: static permittivity −31 to +145% (8 values).", "For ZrO2 and its alloys alone, the sizes were off by these amounts: static permittivity −11 to +27% (6 values); optical permittivity +9% (1 value).", "Laboratories differ by up to about half on these permittivities. Stiffnesses, piezoelectric constants, strained films and uncompensated vacancies weren't checked against measurements.", "Against denser k-meshes, in one or two doped cells, the semilocal permittivities, stiffnesses and e33 moved by 0.2% at most, and the shears' e by under 2%, but the one k-point splits tetragonal HfO2's two equal principal values by up to 6%.", "In 16 polar cells VASP, along our DFT code's patterns of shifts, differed on average by 2.9% in the ions' part of ε33, 3.7% in e33 and 0.6% in C33.", "In 3 doped hafnias, the standard deviation between two or three quasi-random arrangements was 0 to 2% in the monoclinic phase's mean static permittivity, 1 to 5% in the polar one's, 18 to 39% in the tetragonal one's and 7 to 43% in e33.", "In 5 doped zirconias, the standard deviation between two or three quasi-random arrangements was 0 to 1% in the monoclinic phase's mean static permittivity, 1 to 10% in the polar one's, 2 to 7% in the tetragonal one's and 3 to 32% in e33."], "doubts": ["Some of these results are doubtful; see the notes after them."], "phases": {"polar orthorhombic (Pca2₁)": {"mean_static_permittivity": {"r²SCAN+rVV10": 23.2, "r²SCAN": 24.1, "PBEsol": 24.5, "LDA": 23.1, "HSE06": 23.4}, "static_permittivity_11_22_33": {"r²SCAN+rVV10": [20.8, 23.4, 25.5], "r²SCAN": [21.7, 24.3, 26.2], "PBEsol": [22.0, 25.1, 26.3], "LDA": [20.5, 23.6, 25.1], "HSE06": [21.3, 23.4, 25.5]}, "mean_optical_permittivity": {"r²SCAN+rVV10": 4.77, "r²SCAN": 4.75, "PBEsol": 5.19, "LDA": 5.2, "HSE06": 4.44}, "e33_C_per_m2": {"r²SCAN+rVV10": -1.47, "r²SCAN": -1.29, "PBEsol": -1.36, "LDA": -1.59, "HSE06": -1.22}, "e31_C_per_m2": {"r²SCAN+rVV10": -1.22, "r²SCAN": -1.43, "PBEsol": -1.15, "LDA": -0.82, "HSE06": -1.48}, "e32_C_per_m2": {"r²SCAN+rVV10": -1.85, "r²SCAN": -1.83, "PBEsol": -1.73, "LDA": -1.73, "HSE06": -1.76}, "e15_C_per_m2": {"r²SCAN+rVV10": -0.27, "r²SCAN": -0.38, "PBEsol": -0.27, "LDA": -0.14, "HSE06": -0.45}, "e24_C_per_m2": {"r²SCAN+rVV10": 0.53, "r²SCAN": 0.52, "PBEsol": 0.57, "LDA": 0.6, "HSE06": 0.44}, "d33_pm_per_V": {"r²SCAN+rVV10": -2.6, "r²SCAN": -1.8, "PBEsol": -2.4, "LDA": -3.4, "HSE06": -1.6}, "d31_pm_per_V": {"r²SCAN+rVV10": -1.0, "r²SCAN": -2.2, "PBEsol": -1.0, "LDA": 0.6, "HSE06": -2.7}, "d32_pm_per_V": {"r²SCAN+rVV10": -4.1, "r²SCAN": -3.9, "PBEsol": -3.9, "LDA": -4.0, "HSE06": -3.5}, "d15_pm_per_V": {"r²SCAN+rVV10": -3.6, "r²SCAN": -5.4, "PBEsol": -3.8, "LDA": -1.8, "HSE06": -6.7}, "d24_pm_per_V": {"r²SCAN+rVV10": 6.0, "r²SCAN": 6.0, "PBEsol": 7.0, "LDA": 6.9, "HSE06": 4.9}, "d33f_pm_per_V": {"r²SCAN+rVV10": -4.26, "r²SCAN": -3.72, "PBEsol": -4.04, "LDA": -4.55, "HSE06": -3.42}, "C11_C22_C33_GPa": {"r²SCAN+rVV10": [356, 347, 352], "r²SCAN": [337, 348, 356], "PBEsol": [340, 337, 342], "LDA": [372, 353, 354], "HSE06": [331, 358, 366]}, "C23_C13_C12_GPa": {"r²SCAN+rVV10": [115, 112, 138], "r²SCAN": [115, 105, 130], "PBEsol": [115, 111, 136], "LDA": [121, 128, 154], "HSE06": [117, 101, 127]}, "C44_C55_C66_GPa": {"r²SCAN+rVV10": [87, 78, 105], "r²SCAN": [85, 71, 100], "PBEsol": [81, 72, 99], "LDA": [85, 80, 108], "HSE06": [87, 69, 99]}, "Hill_bulk_and_shear_moduli_GPa": {"r²SCAN+rVV10": [198, 98], "r²SCAN": [193, 95], "PBEsol": [193, 93], "LDA": [209, 99], "HSE06": [193, 96]}, "gap_eV": {"r²SCAN+rVV10": 4.02, "r²SCAN": 4.07, "PBEsol": 3.56, "LDA": 3.52, "HSE06": 5.16}, "lattice_constants_A": {"r²SCAN+rVV10": [5.275, 5.046, 5.113], "r²SCAN": [5.29, 5.058, 5.128], "PBEsol": [5.266, 5.04, 5.106], "LDA": [5.219, 5.002, 5.063], "HSE06": [5.281, 5.055, 5.123]}, "what_explains_them_in_r²SCAN+rVV10": {"volume_per_cation_site_A3": 34.02, "density_g_per_cm3": 7.952, "by_element": {"Sr": {"coordination": 6.2, "bond_A": 2.453, "bader_charge_e": 1.6, "mean_born_charge_e": 2.64, "shift_against_O_pm_per_MV_per_cm": 0.78, "shift_against_O_pm_per_percent_of_strain": -2.17}, "Hf": {"coordination": 6.6, "bond_A": 2.126, "bader_charge_e": 2.72, "mean_born_charge_e": 5.19, "shift_against_O_pm_per_MV_per_cm": 0.87, "shift_against_O_pm_per_percent_of_strain": -1.03}, "Zr": {"coordination": 6.4, "bond_A": 2.138, "bader_charge_e": 2.68, "mean_born_charge_e": 5.26, "shift_against_O_pm_per_MV_per_cm": 0.94, "shift_against_O_pm_per_percent_of_strain": -1.12}, "O": {"coordination": 3.3, "bond_A": 2.134, "bader_charge_e": -1.36, "mean_born_charge_e": -2.61}}, "largest_shear_stress_that_the_held_shape_leaves_GPa": 0.2, "anions'_mean_polar_shift_A": 0.277, "vacancies'_and_guest_anions'_sites": [{"what": "anion vacancy", "bonded_sites": ["Hf", "Sr", "Zr"], "nearest_dopant_A": 2.0, "nearest_vacancy_A": 7.0}, {"what": "anion vacancy", "bonded_sites": ["Hf", "Sr", "Zr"], "nearest_dopant_A": 2.0, "nearest_vacancy_A": 7.0}], "effective_polar_frequency_per_cm": 297, "ions'_part_of_the_permittivity_33": {"linear": 20.8, "between fields of ±1 MV/cm": 20.8}, "with_the_ions_clamped": {"e33_C_per_m2": 0.54, "C33_GPa": 413}, "ions'_part_of_e33_C_per_m2": {"linear": -2.01, "between strains of ±0.5%": -2.02}}}, "tetragonal (P4₂/nmc)": {"mean_static_permittivity": {"r²SCAN+rVV10": 32.2, "r²SCAN": 32.6, "PBEsol": 33.9, "LDA": 34.2, "HSE06": 31.2}, "static_permittivity's_principal_values": {"r²SCAN+rVV10": [27.3, 31.8, 37.6], "r²SCAN": [28.2, 31.6, 38.0], "PBEsol": [28.5, 33.4, 39.7], "LDA": [26.5, 31.3, 44.6], "HSE06": [26.9, 30.2, 36.6]}, "mean_optical_permittivity": {"r²SCAN+rVV10": 4.8, "r²SCAN": 4.77, "PBEsol": 5.21, "LDA": 5.22, "HSE06": 4.46}, "Hill_bulk_and_shear_moduli_GPa": {"r²SCAN+rVV10": [210, 83]}, "gap_eV": {"r²SCAN+rVV10": 4.43, "r²SCAN": 4.43, "PBEsol": 3.93, "LDA": 3.93, "HSE06": 5.62}, "lattice_constants_A": {"r²SCAN+rVV10": [5.168, 5.121, 5.109], "r²SCAN": [5.186, 5.132, 5.121], "PBEsol": [5.159, 5.114, 5.101], "LDA": [5.11, 5.072, 5.06], "HSE06": [5.178, 5.124, 5.112]}, "share_of_Hf_and_Zr_with_eight_bonds_of_those_that_vacancies_allow": {"r²SCAN+rVV10": 0.4, "r²SCAN": 0.4, "PBEsol": 0.4, "LDA": 0.44, "HSE06": 0.36}, "what_explains_them_in_r²SCAN+rVV10": {"volume_per_cation_site_A3": 33.8, "density_g_per_cm3": 8.002, "by_element": {"Sr": {"coordination": 6.9, "bond_A": 2.47, "bader_charge_e": 1.6, "mean_born_charge_e": 2.6, "shift_against_O_pm_per_MV_per_cm": 0.88}, "Hf": {"coordination": 6.6, "bond_A": 2.129, "bader_charge_e": 2.73, "mean_born_charge_e": 5.22, "shift_against_O_pm_per_MV_per_cm": 0.97}, "Zr": {"coordination": 6.8, "bond_A": 2.156, "bader_charge_e": 2.69, "mean_born_charge_e": 5.33, "shift_against_O_pm_per_MV_per_cm": 1.25}, "O": {"coordination": 3.4, "bond_A": 2.149, "bader_charge_e": -1.36, "mean_born_charge_e": -2.64}}, "largest_shear_stress_that_the_held_shape_leaves_GPa": 0.8, "anions'_mean_tetragonal_shift_along_a_b_c_A": [0.22, 0.04, 0.07], "vacancies'_and_guest_anions'_sites": [{"what": "anion vacancy", "bonded_sites": ["Hf", "Sr", "Zr", "Zr"], "nearest_dopant_A": 2.1, "nearest_vacancy_A": 3.3}, {"what": "anion vacancy", "bonded_sites": ["Hf", "Hf", "Sr", "Zr"], "nearest_dopant_A": 2.1, "nearest_vacancy_A": 3.3}], "effective_polar_frequency_per_cm": 244, "ions'_part_of_the_permittivity_33": {"linear": 27.9, "between fields of ±1 MV/cm": 28.1}}}, "monoclinic (P2₁/c)": {"mean_static_permittivity": {"r²SCAN+rVV10": 18.6, "r²SCAN": 19.1, "PBEsol": 19.5, "LDA": 18.4, "HSE06": 18.4}, "static_permittivity's_principal_values": {"r²SCAN+rVV10": [15.5, 19.7, 20.4], "r²SCAN": [16.0, 20.3, 20.9], "PBEsol": [16.3, 20.7, 21.5], "LDA": [15.3, 19.4, 20.4], "HSE06": [15.9, 19.4, 20.0]}, "mean_optical_permittivity": {"r²SCAN+rVV10": 4.63, "r²SCAN": 4.59, "PBEsol": 5.01, "LDA": 5.02, "HSE06": 4.29}, "Hill_bulk_and_shear_moduli_GPa": {"r²SCAN+rVV10": [162, 90]}, "gap_eV": {"r²SCAN+rVV10": 4.23, "r²SCAN": 4.28, "PBEsol": 3.73, "LDA": 3.69, "HSE06": 5.39}, "lattice_constants_A": {"r²SCAN+rVV10": [5.288, 5.113, 5.244], "r²SCAN": [5.324, 5.14, 5.244], "PBEsol": [5.298, 5.12, 5.231], "LDA": [5.24, 5.072, 5.196], "HSE06": [5.327, 5.148, 5.228]}, "what_explains_them_in_r²SCAN+rVV10": {"angles_deg": [90.0, 90.0, 98.7], "volume_per_cation_site_A3": 35.04, "density_g_per_cm3": 7.72, "by_element": {"Sr": {"coordination": 5.6, "bond_A": 2.413, "bader_charge_e": 1.6, "mean_born_charge_e": 2.67, "shift_against_O_pm_per_MV_per_cm": 0.67}, "Hf": {"coordination": 6.6, "bond_A": 2.122, "bader_charge_e": 2.71, "mean_born_charge_e": 5.13, "shift_against_O_pm_per_MV_per_cm": 0.55}, "Zr": {"coordination": 6.5, "bond_A": 2.135, "bader_charge_e": 2.67, "mean_born_charge_e": 5.19, "shift_against_O_pm_per_MV_per_cm": 0.58}, "O": {"coordination": 3.3, "bond_A": 2.133, "bader_charge_e": -1.35, "mean_born_charge_e": -2.58}}, "largest_shear_stress_that_the_held_shape_leaves_GPa": 0.3, "vacancies'_and_guest_anions'_sites": [{"what": "anion vacancy", "bonded_sites": ["Hf", "Sr", "Zr"], "nearest_dopant_A": 2.1, "nearest_vacancy_A": 7.5}, {"what": "anion vacancy", "bonded_sites": ["Hf", "Sr", "Zr"], "nearest_dopant_A": 2.1, "nearest_vacancy_A": 7.5}], "effective_polar_frequency_per_cm": 336, "ions'_part_of_the_permittivity_33": {"linear": 15.0, "between fields of ±1 MV/cm": 15.0}}}}, "changes": {"from": "Hf0.5Zr0.5O2, stress-free", "the polar phase's mean static permittivity": {"r²SCAN+rVV10": 0.3, "r²SCAN": 0.5, "PBEsol": 0.3, "LDA": 0.4, "HSE06": 0.7, "methods_agree_on_the_sign": "yes"}, "the polar phase's e33, in C/m²": {"r²SCAN+rVV10": 0.05, "r²SCAN": 0.08, "PBEsol": 0.08, "LDA": 0.02, "HSE06": 0.13, "methods_agree_on_the_sign": "yes"}, "the polar phase's d33 with its plane clamped, in pm/V": {"r²SCAN+rVV10": -0.38, "r²SCAN": -0.24, "PBEsol": -0.22, "LDA": -0.39, "HSE06": -0.1, "methods_agree_on_the_sign": "yes"}, "the tetragonal phase's mean static permittivity": {"r²SCAN+rVV10": -28.0, "r²SCAN": -44.7, "PBEsol": -29.5, "LDA": -12.0, "HSE06": -31.7, "methods_agree_on_the_sign": "yes"}, "the monoclinic phase's mean static permittivity": {"r²SCAN+rVV10": 0.1, "r²SCAN": 0.3, "PBEsol": 0.1, "LDA": -0.1, "HSE06": 0.3, "methods_agree_on_the_sign": "too close to tell"}}, "r²SCAN+rVV10_structure_of_the_polar_phase": {"cell_A": [[10.549, 0.0, 0.0], [0.0, 10.091, 0.0], [0.0, 0.0, 10.226]], "fractional_positions": {"Sr": "0.9997 0.0126 0.9984; 0.7502 0.5104 0.7530", "Hf": "0.9819 0.9879 0.5027; 0.0195 0.7554 0.2494; 0.9803 0.4920 0.5015; 0.0105 0.2601 0.7437; 0.7345 0.7602 0.4943; 0.7310 0.2571 0.5032; 0.4995 0.7639 0.7387; 0.5152 0.7570 0.2484; 0.4914 0.4907 0.0034; 0.4859 0.4861 0.5023; 0.5170 0.2547 0.7495; 0.2646 0.9870 0.2516; 0.2360 0.7540 0.0001; 0.2308 0.7571 0.4987; 0.2529 0.2629 0.9883", "Zr": "0.0173 0.7543 0.7514; 0.9871 0.4822 0.9968; 0.0101 0.2665 0.2688; 0.7667 0.9841 0.7451; 0.7670 0.9936 0.2548; 0.7443 0.7668 0.0191; 0.7663 0.4915 0.2504; 0.7327 0.2550 0.0009; 0.4855 0.9869 0.9965; 0.4818 0.9913 0.4978; 0.5159 0.2570 0.2512; 0.2567 0.9889 0.7541; 0.2654 0.4890 0.7438; 0.2679 0.4908 0.2477; 0.2345 0.2540 0.4975", "O": "0.8560 0.8391 0.8682; 0.8817 0.8464 0.6220; 0.8696 0.8544 0.3768; 0.8800 0.8444 0.1348; 0.9518 0.5862 0.8252; 0.8226 0.5943 0.5425; 0.9383 0.5831 0.3100; 0.8126 0.5812 0.0535; 0.8812 0.3285 0.8849; 0.8825 0.3507 0.6206; 0.8645 0.3540 0.3791; 0.8867 0.3531 0.1319; 0.9299 0.0822 0.7783; 0.8088 0.0793 0.5524; 0.9388 0.0872 0.3142; 0.8064 0.0947 0.0826; 0.6130 0.8606 0.8751; 0.6272 0.8877 0.6252; 0.6131 0.8907 0.3753; 0.6320 0.8981 0.1281; 0.5781 0.6494 0.5832; 0.6851 0.6636 0.3133; 0.5728 0.6568 0.0735; 0.6079 0.3760 0.8840; 0.6212 0.3805 0.6199; 0.6183 0.3959 0.3753; 0.6351 0.3912 0.1277; 0.6738 0.1413 0.8278; 0.5665 0.1496 0.5758; 0.6794 0.1596 0.3248; 0.5553 0.1553 0.0740; 0.3647 0.8550 0.8723; 0.3755 0.8565 0.6213; 0.3650 0.8506 0.3725; 0.3879 0.8553 0.1215; 0.4651 0.5906 0.8239; 0.3269 0.5948 0.5732; 0.4349 0.5878 0.3198; 0.3211 0.5853 0.0692; 0.3705 0.3613 0.8689; 0.3819 0.3513 0.6222; 0.3666 0.3560 0.3728; 0.3872 0.3545 0.1216; 0.4210 0.0941 0.8267; 0.3133 0.0896 0.5745; 0.4288 0.0896 0.3227; 0.2969 0.0866 0.0709; 0.1241 0.8770 0.8705; 0.1301 0.8942 0.6223; 0.1158 0.8917 0.3771; 0.1441 0.8767 0.1336; 0.1988 0.6542 0.8206; 0.0738 0.6534 0.5727; 0.1861 0.6552 0.3249; 0.0760 0.6431 0.0777; 0.1259 0.3912 0.8736; 0.1338 0.3907 0.6246; 0.1176 0.3982 0.3757; 0.1323 0.3517 0.1203; 0.1656 0.1487 0.8405; 0.0652 0.1610 0.5600; 0.1800 0.1563 0.3156"}}, "notes_on_the_results": {"doubts": ["In every method the tetragonal cell has distorted with the cell's own period, and only 36 to 44% of the Hf and Zr that could have eight bonds keep them. That can halve its permittivity."]}, "run_times": ["one phase's search with PET-MAD, and its r²SCAN+rVV10 relaxations in our DFT code, 3 runs (94 atoms): 1,223 to 1,786 s each on 4 vCPUs (AMD EPYC).", "one phase's search with PET-MAD, and its r²SCAN+rVV10 relaxations in our DFT code, 3 runs (94 atoms): 1,847 to 3,118 s each on 8 vCPUs (AMD EPYC).", "r²SCAN+rVV10 relaxations and responses to fields and strains, for 3 phases, in our DFT code (94 atoms): 2,736 s on 16 vCPUs (AMD EPYC).", "the phases relaxed again in r²SCAN, in our DFT code, with steps from PET-MAD (94 atoms): 276 s on 4 vCPUs (AMD EPYC).", "r²SCAN relaxations and responses to fields and strains, for 3 phases, in our DFT code (94 atoms): 1,357 s on 16 vCPUs (AMD EPYC).", "the phases relaxed again in PBEsol, in our DFT code, with steps from PET-MAD (94 atoms): 240 s on 4 vCPUs (AMD EPYC).", "PBEsol relaxations and responses to fields and strains, for 3 phases, in our DFT code (94 atoms): 933 s on 16 vCPUs (AMD EPYC).", "the phases relaxed again in LDA, in our DFT code, with steps from PET-MAD (94 atoms): 231 s on 4 vCPUs (AMD EPYC).", "LDA relaxations and responses to fields and strains, for 3 phases, in our DFT code (94 atoms): 799 s on 16 vCPUs (AMD EPYC).", "HSE06 relaxations and responses to fields and strains, for 3 phases, in our DFT code (94 atoms): 446 s on one H200."]}